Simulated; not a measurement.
{"formula": "Gd2PdPt3Sn2", "space_group": "P3m1", "property": "magnetic ground state among collinear orders", "method": {"name": "r²SCAN", "program": "dft", "known_error": "On compounds whose moments are Gd's in our tests, it told rightly whether a magnet has a net moment or is an antiferromagnet in 74 of 88, and gave a net moment to 14 of the 68 antiferromagnets. Its competing phases and elements may have used any of our builds. Put on one zero, their energies agreed within 0.13 meV per atom in nine of ten, but about one magnetic run in fifty ended in another state."}, "notes": ["The moments are spins alone, and a site's is that within a sphere whose radius is about 0.4 of its atom's shortest bond.", "A label such as Gd1 counts that element's sites, in the structure's order.", "The values with spin–orbit coupling rest on a further run, with no atom moved and the spins started along c. All the others leave it out.", "r²SCAN can choose the wrong magnetic order in a metal."], "caution": "Some of these results are doubtful; see the notes after them.", "values": {"magnetic_order": "ferromagnetic", "kind_of_order_is_decided_in_this_method": false, "net_moment_μB_per_formula_unit": 14.41, "magnetisation_T": 1.02, "site_moments_μB": {"Gd1": 7.06, "Gd2": 7.07, "Pt1": -0.03, "Pt2": -0.03}, "spin_polarisation_at_fermi_level_percent": -5, "with_spin_orbit": {"sizes_of_spin_moments_μB": {"Gd": 7.06}, "net_spin_moment_μB_per_formula_unit": 14.54}, "without_it_on_the_same_k_points": {"sizes_of_spin_moments_μB": {"Gd": 7.09}, "net_spin_moment_μB_per_formula_unit": 14.61}, "list_of_orders": [{"order": "parallel spins", "energy_meV_per_magnetic_atom": 0}, {"order": "spins opposed in 2/3 of the Gd1–Gd1 pairs at 4.55 Å, half of the Gd1–Gd2 pairs at 5.24 Å and half at 5.29 Å", "energy_meV_per_magnetic_atom": 3.9}, {"order": "spins opposed in 2/3 of the Gd1–Gd1 pairs at 4.55 Å, 2/3 of the Gd1–Gd2 pairs at 5.24 Å and 1/3 at 5.29 Å", "energy_meV_per_magnetic_atom": 5.0}]}, "structure": {"cell": {"a": 4.554, "c": 9.127}, "sites": [["Gd", "1a", 0, 0, 0], ["Gd", "1b", "1/3", "2/3", 0.497], ["Pd", "1a", 0, 0, 0.6641], ["Pt", "1a", 0, 0, 0.3386], ["Pt", "1b", "1/3", "2/3", 0.1614], ["Pt", "1b", "1/3", "2/3", 0.8323], ["Sn", "1c", "2/3", "1/3", 0.2501], ["Sn", "1c", "2/3", "1/3", 0.7533]], "relaxed_in": "r²SCAN", "starting_structure": "a calculated one from the Open Quantum Materials Database"}, "ground_state": {"method": "r²SCAN", "program": "dft", "energy_above_hull_meV_per_atom": 0}, "notes_on_the_results": {"notes": ["By their coarse meshes of k-points, the list's energies can be several meV off.", "The polarisation is averaged over about 0.1 eV, and is negative since it favours the minority spin.", "The magnetic order is undecided, since the lowest states are too close to rank with confidence. One of them has a net moment of 7.2 μB per formula unit, and the values are for another.", "This is the lowest state found from nine collinear starts. The list's distances and energies, per Gd, are from rougher runs with fewer k-points, on the structure relaxed from parallel spins. With the full k-points, and relaxed only where that promised a gain, the best other state of short period (spins opposed in 2/3 of the Gd1–Gd1 pairs at 4.55 Å, 2/3 of Gd1–Gd2 at 5.24 Å and 1/3 at 5.29 Å) lies 4.9 meV per Gd higher. An order that turns over less often, as with two layers up and two down, or unevenly, as with one spin in four, lies closer to parallel spins, at +3.9 meV per Gd with the full k-points, but isn't counted as the best other state. The list leaves out further states, from +5.4 up."]}}